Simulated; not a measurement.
{"formula": "K2TlLaCl6", "space_group": "P2_1/c", "property": "electric field gradients and quadrupole couplings", "method": {"name": "r²SCAN+rVV10", "program": "dft", "known_error": "In our tests on 74 crystals, 83 quadrupole couplings of various elements lay typically 10% from the measured ones, and within 25% four times in five, though small ones can be far off."}, "notes": ["The gradients are for atoms at rest. Vzz is the tensor's principal value of largest size. A coupling is the size of eQVzz/h, for the isotope's tabulated quadrupole moment Q (Stone, IAEA, INDC(NDS)-0833, 2021). A site's number counts its element's sites in the structure's order.", "Spin–orbit coupling is left out, which can move the gradients at and beside Tl. In our tests it moved some heavy elements' by next to nothing, and Bi's in Bi₂Se₃ by over half.", "We haven't compared a gradient at Tl with measurement, so the known error doesn't cover it.", "The remaining notes are on the crystal's structure and ground state.", "Without spin–orbit coupling, the gap in r²SCAN+rVV10 of a halide of Tl or Pb is typically about 10% too narrow.", "With spin–orbit coupling a gap in r²SCAN+rVV10 is usually too narrow, so it needn't be nearer the real one than the gap without."], "caution": "Some of these results are doubtful; see the notes after them.", "structure": {"cell": {"a": 7.435, "b": 8.148, "c": 12.391, "beta": 121.61}, "sites": [["K", "4e", 0.2, 0.0869, 0.7375], ["Tl", "2a", 0, 0, 0], ["La", "2d", 0.5, 0, 0.5], ["Cl", "4e", 0.1363, 0.1698, 0.4422], ["Cl", "4e", 0.2511, 0.7167, 0.4105], ["Cl", "4e", 0.4201, 0.0779, 0.26]], "relaxed_in": "r²SCAN+rVV10", "starting_structure": "a calculated one from the Alexandria database"}, "values": {"sites": {"K": {"Vzz_1e21_V_per_m2": 1.21, "asymmetry": 0.73, "isotope": "39K", "quadrupole_coupling_size_MHz": 1.77, "highest_NQR_line_MHz": 0.959}, "Tl": {"Vzz_1e21_V_per_m2": -4.78, "asymmetry": 0.72}, "La": {"Vzz_1e21_V_per_m2": 2.84, "asymmetry": 0.14, "isotope": "139La", "quadrupole_coupling_size_MHz": 14.2, "highest_NQR_line_MHz": 3.03}, "Cl1": {"Vzz_1e21_V_per_m2": 2.13, "asymmetry": 0.63, "Vzz_axis": "at 21° to its shortest bond (to La)", "isotope": "35Cl", "quadrupole_coupling_size_MHz": 4.21, "highest_NQR_line_MHz": 2.24}, "Cl2": {"Vzz_1e21_V_per_m2": 2.99, "asymmetry": 0.44, "Vzz_axis": "towards a neighbouring La", "isotope": "35Cl", "quadrupole_coupling_size_MHz": 5.9, "highest_NQR_line_MHz": 3.04}, "Cl3": {"Vzz_1e21_V_per_m2": 1.74, "asymmetry": 0.96, "Vzz_axis": "at 27° to its shortest bond (to La)", "isotope": "35Cl", "quadrupole_coupling_size_MHz": 3.43, "highest_NQR_line_MHz": 1.96}}}, "ground_state": {"method": "r²SCAN+rVV10", "program": "dft", "energy_above_hull_meV_per_atom": 68, "magnetic_order": "none"}, "notes_on_the_results": {"notes": ["By Löwdin's projections, Cl1's p orbital along the axis of Vzz holds 1.78 electrons, and the two across it 1.89 each on average; Cl2's p orbital along the axis of Vzz holds 1.79 electrons, and the two across it 1.89 each on average; Cl3's p orbital along the axis of Vzz holds 1.80 electrons, and the two across it 1.88 each on average. These counts move charge from anions to cations, so they compare only between sites with like neighbours, and to about 0.03 electron. In our tests an imbalance of under 0.2 electron followed the gradient poorly.", "Where the asymmetry is near 1, Vzz's sign and axis say little."]}, "run_times": {"this_property": ["r²SCAN+rVV10 single point with electric field gradients (20 atoms, 60 k-points): 13 s on 16 vCPUs (Intel Xeon).", "r²SCAN+rVV10 single point (20 atoms, 60 k-points): 22 s on 16 vCPUs (Intel Xeon).", "Together these used 9.3 vCPU-minutes."]}}